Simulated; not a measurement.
{"formula": "Ti2V2Pd", "space_group": "I4/mmm", "property": "relaxed structure and formation energy", "method": {"name": "r²SCAN", "program": "dft", "known_error": "On alloys and other crystals with few anions or none in our tests, it missed measured formation enthalpies by 0.05 eV per atom and volumes by 1.5% on average. Its competing phases and elements may have used one too. Put on one zero, their energies agreed within 0.13 meV per atom in nine of ten, but about one magnetic run in fifty ended in another state."}, "notes": ["A learned potential took the relaxation's first steps, and DFT finished it. No distortion of lower symmetry was looked for, except any that an order of spins or orbitals brings, so the crystal may be unstable against one.", "The hull is built from a list of measured and predicted phases of these elements, in the same method. Most of those were relaxed by a learned potential and then loosely by DFT, which in a few left the potential's cell as it was.", "In our tests the cohesive energies of 22 transition metals missed by 0.4 eV per atom on average, and a compound carries its elements' errors in proportion.", "The states at the Fermi level are averaged over about 0.1 eV.", "The formation energy is relative to ω-Ti (lower in r²SCAN than its usual form), bcc V and fcc Pd (ferromagnetic in r²SCAN, unlike the real metal; the moments lower that metal by about 10 meV per Pd atom).", "Our list of phases has no other structure of this formula, so none was compared."], "values": {"formation_energy_eV_per_atom": -0.288, "energy_above_hull_meV_per_atom": 0, "cohesive_energy_eV_per_atom": 4.85, "band_gap_eV": 0.0, "states_at_fermi_level_per_eV_per_atom": 0.89, "unenhanced_sommerfeld_coefficient_mJ_per_K2_per_mol_of_atoms": 2.11, "density_g_per_cm3": 6.85, "volume_Å3_per_atom": 14.75, "magnetic_order": "none", "dimensions_of_bonding": 3, "is_polar": false, "nearest_neighbours_Å": {"V–V": 2.56, "Ti–V": 2.68, "Ti–Pd": 2.74}, "neighbours": {"Ti": "5 V (4 at 2.68 and 1 at 2.92 Å), 4 Pd at 2.74 Å and 5 Ti (4 at 3.08 and 1 at 3.32 Å)", "V": "8 V (4 at 2.56 and 4 at 3.08 Å), 5 Ti (4 at 2.68 and 1 at 2.92 Å) and 1 Pd at 3.22 Å", "Pd": "8 Ti at 2.74 Å, 4 Pd at 3.08 Å and 2 V at 3.22 Å"}, "lowest_mixture_of_other_formulas": [{"formula": "Ti2VPd", "space_group": "P4/mmm", "share_of_atoms": 0.8, "formation_energy_eV_per_atom": -0.352, "structure_is_from": "OQMD"}, {"formula": "V", "share_of_atoms": 0.2}], "energy_above_that_mixture_meV_per_atom": -6}, "structure": {"cell": {"a": 3.076, "c": 15.589}, "sites": [["Ti", "4e", 0, 0, 0.3936], ["V", "4e", 0, 0, 0.2065], ["Pd", "2a", 0, 0, 0]], "relaxed_in": "r²SCAN", "before_relaxation": {"source": "a guess, made by putting other elements into another crystal's structure, and relaxing or resizing it with learned potentials", "space_group": "I4/mmm", "cell": {"a": 3.096, "c": 15.551}, "sites": [["Ti", "4e", 0, 0, 0.3936], ["V", "4e", 0, 0, 0.207], ["Pd", "2a", 0, 0, 0]]}}, "notes_on_the_results": {"notes": ["The relaxed crystal is itself among the listed phases, one built by analogy with a form of Ti₂V₂Ni.", "No lower state came from starting with parallel or opposed spins."]}, "run_times": {"relaxation_and_ground_state": ["The learned potential PET-OMat, first guess at the structure, which DFT may not use (5 atoms): 9 s on 4 vCPUs (Intel Xeon).", "r²SCAN single point, 11 runs: from 6 s (5 atoms, 675 k-points, light settings) to 24 s (10 atoms, 392 k-points, spin-polarised, light settings) on 4 vCPUs (AMD EPYC), summing to 2.2 min.", "r²SCAN single point, 2 runs (10 atoms, 400 k-points, spin-polarised, light settings): 14 to 17 s each on 16 vCPUs (AMD EPYC).", "r²SCAN relaxation (5 atoms, 576 k-points, 5 steps): 12 s on 4 vCPUs (AMD EPYC).", "r²SCAN single point with band energies (5 atoms, 675 k-points, bands at 255 k-points): 11 s on 4 vCPUs (AMD EPYC).", "Together these used 19 vCPU-minutes."]}}